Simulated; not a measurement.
{"formula": "Eu2RhIrSn4", "space_group": "Amm2", "property": "Mössbauer parameters", "of": {"nucleus": "151Eu"}, "method": {"name": "r²SCAN", "program": "dft", "known_error": "In our tests its isomer shifts missed 26 measured ones by 1.3 mm/s on average, of a range of 14."}, "notes": ["The parameters are for atoms at rest. Velocities are for the γ ray of 21.54 keV. The coupling is eQVzz, for the ground level's tabulated quadrupole moment Q of +903 mb (Stone, IAEA, INDC(NDS)-0833, 2021). A site's number counts its element's sites in the structure's order.", "The isomer shift is against EuF₃, from the density at the nucleus by a straight line that is fitted to the measured shifts of 26 sites. It spreads the shifts of Eu(II) about half as widely again as they are measured. For Eu(III) it has held only in oxides and a fluoride. Beside Cl and Br, r²SCAN left that ion partly divalent, and its shift 4 mm/s too low. We haven't compared this nucleus's calculated couplings with measured ones.", "Spin–orbit coupling is left out, which can move the gradients at and beside Eu, Ir and Sn. In our tests it moved some heavy elements' by next to nothing, and Bi's in Bi₂Se₃ by over half.", "The gradients are those of the magnetic state, whose order, uneven filling of the orbitals or slight distortion can give a site a gradient or an asymmetry that the structure's symmetry forbids.", "In a metal, Eu that is really trivalent or of intermediate valence can come out too nearly divalent, with a shift that is several mm/s too low.", "Where the asymmetry is near 1, the signs and Vzz's axis say little.", "The remaining notes are on the crystal's structure and ground state.", "r²SCAN puts Eu's filled 4f levels too high, which narrows the gap of a compound of divalent Eu or closes it, and its volume can be 5% too small.", "r²SCAN can choose the wrong magnetic order in a metal."], "caution": "The crystal's structure or ground state is in some doubt; see the notes after the results.", "values": {"sites": {"Eu1": {"isomer_shift_mm_per_s": -9.0, "quadrupole_coupling_mm_per_s": -13.84, "Vzz_1e21_V_per_m2": -11.0, "asymmetry": 0.9, "Vzz_axis": "along c (towards a neighbouring Rh)"}, "Eu2": {"isomer_shift_mm_per_s": -8.8, "quadrupole_coupling_mm_per_s": -16.33, "Vzz_1e21_V_per_m2": -13.0, "asymmetry": 0.65, "Vzz_axis": "along c (towards a neighbouring Ir)"}}, "mean_isomer_shift_mm_per_s": -8.9}, "structure": {"cell": {"a": 7.489, "b": 4.392, "c": 11.275}, "sites": [["Eu", "2a", 0, 0, 0], ["Eu", "2b", 0.5, 0, 0.1279], ["Rh", "2a", 0, 0, 0.2742], ["Ir", "2b", 0.5, 0, 0.8527], ["Sn", "4c", 0.201, 0, 0.7118], ["Sn", "4c", 0.2973, 0, 0.4131]], "relaxed_in": "r²SCAN", "starting_structure": "a calculated one from the Open Quantum Materials Database"}, "ground_state": {"method": "r²SCAN", "program": "dft", "energy_above_hull_meV_per_atom": 2, "magnetic_order": "ferromagnetic", "kind_of_order_is_decided_in_this_method": false}, "notes_on_the_results": {"notes": ["No hyperfine field is given, since in our tests at Eu and Gd its contact part was 3 to 8 times the whole measured field.", "The remaining notes are on the crystal's structure and ground state.", "The magnetic order is undecided, since the lowest states are too close to rank with confidence.", "Spin–orbit coupling takes the ground state's density of states at the Fermi level from 0.57 to 0.77 per eV per atom. So large a change may come from a sharp peak, and is then unreliable."]}, "run_times": {"this_property": ["r²SCAN single point with electric field gradients, 2 runs (8 atoms, spin-polarised): 2.1 min (960 k-points) and 4.8 min (2,160 k-points) on 16 vCPUs (Intel Xeon)."]}}